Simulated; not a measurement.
{"formula": "Ba3LuRu2O9", "space_group": "P6_3/mmc", "property": "Mössbauer parameters", "of": {"nucleus": "99Ru"}, "method": {"name": "r²SCAN", "program": "dft", "known_error": "In our tests its isomer shifts missed 11 measured ones by 0.06 mm/s on average, of a range of 1.9."}, "notes": ["The parameters are for atoms at rest. Velocities are for the γ ray of 89.4 keV. The coupling is eQVzz, for the excited level's tabulated quadrupole moment Q of +231 mb (Stone, IAEA, INDC(NDS)-0833, 2021).", "The hyperfine field rests on the calculated magnetic order, leaves out its orbital and dipolar parts, which can be as large, and isn't given as a value. In our tests on two oxides, with parallel spins, it was 0.9 and 2.9 times the measured one.", "The isomer shift is against Ru metal, from the density at the nucleus by a straight line that is fitted to the measured shifts of 11 sites. Four of those are complex ions, which we calculated in salts of our own choice. We haven't compared this nucleus's calculated couplings with measured ones.", "Spin–orbit coupling is left out, which can move the gradients at and beside Lu. In our tests it moved some heavy elements' by next to nothing, and Bi's in Bi₂Se₃ by over half.", "The gradients are those of the magnetic state, whose order, uneven filling of the orbitals or slight distortion can give a site a gradient or an asymmetry that the structure's symmetry forbids.", "The gradient at Ru depends on how its open d shell is filled, which spin–orbit coupling, left out here, can change. In our tests on four salts of Fe with nearly degenerate d orbitals, the splittings were mostly 1.6 to 3 times too large.", "The remaining notes are on the crystal's structure and ground state.", "r²SCAN can choose the wrong magnetic order, or give one to a crystal that really has none."], "caution": "The crystal's structure or ground state is in some doubt; see the notes after the results.", "structure": {"cell": {"a": 5.881, "c": 14.334}, "sites": [["Ba", "2b", 0, 0, 0.25], ["Ba", "4f", "1/3", "2/3", 0.0959], ["Lu", "2a", 0, 0, 0], ["Ru", "4f", "1/3", "2/3", 0.6608], ["O", "6h", 0.5111, 0.0222, 0.25], ["O", "12k", 0.1742, 0.3484, 0.587]], "relaxed_in": "r²SCAN", "starting_structure": "a calculated one from the Materials Project"}, "values": {"sites": {"Ru": {"isomer_shift_mm_per_s": -0.08, "quadrupole_coupling_mm_per_s": -0.72, "Vzz_1e21_V_per_m2": -9.3, "asymmetry": 0, "Vzz_axis": "along c", "contact_hyperfine_field_T": null}}}, "ground_state": {"method": "r²SCAN", "program": "dft", "energy_above_hull_meV_per_atom": 0, "magnetic_order": "antiferromagnetic"}, "notes_on_the_results": {"notes": ["At Ru the calculation gives a contact hyperfine field of size 42.2 T.", "By Löwdin's projections, Ru's d orbitals hold 6.11 electrons, and dxy + dx²−y² − (dxz + dyz)/2 − dz² is −0.24, with z along the axis of Vzz. These counts move charge from anions to cations, so they compare only between sites with like neighbours, and to about 0.03 electron. A positive imbalance makes Vzz more positive, but uneven p orbitals, which aren't counted, often outweigh it.", "The remaining notes are on the crystal's structure and ground state.", "Without a U, the gap in r²SCAN of a compound with moments on an open d shell can be several times too narrow.", "The ground state leaves out spin–orbit coupling, which is strong on Ru, and can change or remove the moments, and with them the order and any gap."]}, "run_times": {"this_property": ["r²SCAN single point with electric field gradients (30 atoms, 147 k-points, spin-polarised): 56 s on 16 vCPUs (AMD EPYC).", "r²SCAN single point (30 atoms, 147 k-points, spin-polarised): 68 s on 16 vCPUs (AMD EPYC).", "Together these used 33 vCPU-minutes."]}}